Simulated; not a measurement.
{"formula": "HfRh3Zn2", "space_group": "P-3m1", "property": "relaxed structure and formation energy", "method": {"name": "r²SCAN", "program": "dft", "known_error": "On alloys and other crystals with few anions or none in our tests, it missed measured formation enthalpies by 0.05 eV per atom and volumes by 1.5% on average. Its competing phases and elements may have used one too. Put on one zero, their energies agreed within 0.13 meV per atom in nine of ten, but about one magnetic run in fifty ended in another state."}, "notes": ["A learned potential took the relaxation's first steps, and DFT finished it. No distortion of lower symmetry was looked for, except any that an order of spins or orbitals brings, so the crystal may be unstable against one.", "The values with spin–orbit coupling rest on a further run, with no atom moved. All the others leave it out.", "The hull is built from a list of measured and predicted phases of these elements, in the same method. Most of those were relaxed by a learned potential and then loosely by DFT, which in a few left the potential's cell as it was.", "In our tests the cohesive energies of 22 transition metals missed by 0.4 eV per atom on average, and a compound carries its elements' errors in proportion.", "The states at the Fermi level are averaged over about 0.1 eV.", "A label such as Rh1 counts that element's sites, in the structure's order.", "The formation energy is relative to hcp Hf, fcc Rh and hcp Zn.", "Our list of phases has no other structure of this formula, so none was compared."], "structure": {"cell": {"a": 4.357, "c": 5.284}, "sites": [["Hf", "1a", 0, 0, 0], ["Rh", "1b", 0, 0, 0.5], ["Rh", "2d", "1/3", "2/3", 0.1804], ["Zn", "2d", "1/3", "2/3", 0.6691]], "relaxed_in": "r²SCAN", "before_relaxation": {"source": "a calculated one from the Alexandria database", "space_group": "P-3m1", "cell": {"a": 4.403, "c": 5.322}, "sites": [["Hf", "1a", 0, 0, 0], ["Rh", "1b", 0, 0, 0.5], ["Rh", "2d", "1/3", "2/3", 0.1806], ["Zn", "2d", "1/3", "2/3", 0.6708]]}}, "values": {"formation_energy_eV_per_atom": -0.768, "energy_above_hull_meV_per_atom": 4, "cohesive_energy_eV_per_atom": 5.04, "band_gap_eV": 0.0, "states_at_fermi_level_per_eV_per_atom": 0.28, "unenhanced_sommerfeld_coefficient_mJ_per_K2_per_mol_of_atoms": 0.65, "density_g_per_cm3": 11.81, "volume_Å3_per_atom": 14.48, "magnetic_order": "none", "formation_energy_with_spin_orbit_eV_per_atom": -0.769, "band_gap_with_spin_orbit_eV": 0.0, "states_at_fermi_level_with_spin_orbit_per_eV_per_atom": 0.28, "dimensions_of_bonding": 3, "is_polar": false, "nearest_neighbours_Å": {"Rh–Zn": 2.58, "Hf–Rh": 2.64}, "neighbours": {"Hf": "8 Rh (2 at 2.64 and 6 at 2.69 Å) and 6 Zn at 3.06 Å", "Rh1": "2 Hf at 2.64 Å, 6 Zn at 2.67 Å and 6 Rh at 3.03 Å", "Rh2": "5 Zn (1 at 2.58, 3 at 2.64 and 1 at 2.70 Å), 3 Hf at 2.69 Å and 3 Rh at 3.03 Å", "Zn": "8 Rh at 2.58 to 2.70 Å, 3 Hf at 3.06 Å and 3 Zn at 3.09 Å"}, "lowest_mixture_of_other_formulas": [{"formula": "HfRh4Zn3", "space_group": "P4/mmm", "share_of_atoms": 0.667, "formation_energy_eV_per_atom": -0.709, "structure_is_from": "OQMD"}, {"formula": "HfRh2Zn", "space_group": "Fm-3m", "share_of_atoms": 0.333, "formation_energy_eV_per_atom": -0.9, "structure_is_from": "the Materials Project"}], "energy_above_that_mixture_meV_per_atom": 4}, "notes_on_the_results": {"notes": ["The relaxed crystal is itself among the listed phases, one from Alexandria.", "No lower state came from starting with parallel spins."]}, "run_times": {"relaxation_and_ground_state": ["The learned potential PET-MAD, first guess at the structure, which DFT may not use (6 atoms): 11 s on 4 vCPUs (AMD EPYC).", "r²SCAN single point, 5 runs (6 atoms): from 7 s (135 k-points, spin-polarised) to 12 s (1,152 k-points) on 4 vCPUs (AMD EPYC), summing to 49 s.", "r²SCAN relaxation (6 atoms, 525 k-points, 5 steps): 12 s on 4 vCPUs (AMD EPYC).", "r²SCAN relaxation (6 atoms, 1,152 k-points, 4 steps): 11 s on 16 vCPUs (AMD EPYC).", "r²SCAN single point with band energies (6 atoms, 486 k-points, bands at 250 k-points): 21 s on 4 vCPUs (AMD EPYC).", "r²SCAN single point with density of states (6 atoms, 288 k-points, 2,304-point k-mesh for the density of states): 14 s on 4 vCPUs (AMD EPYC).", "r²SCAN+SOC single point with density of states (6 atoms, 288 k-points, 2,304-point k-mesh for the density of states): 15 s on 16 vCPUs (AMD EPYC).", "Together these used 14 vCPU-minutes."]}}